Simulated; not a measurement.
{"formula": "SrHI3O9", "space_group": "P2_1/c", "property": "relaxed structure and ground state", "method": {"name": "BEEF-vdW", "program": "VASP 6.6.1", "in_general": "The crystal is relaxed with density functional theory in VASP, a plane-wave PAW code, using BEEF-vdW, a nonlocal van der Waals functional that was trained on molecules, solids and surfaces, with spin. DFT starts from a learned potential's guess (PET-MAD or PET-OMat) where that lies near the starting structure, and from the starting structure too where the guess goes far. A few collinear magnetic orders are tried wherever a moment survives, and the relaxation keeps the starting symmetry unless such an order lowers it. All this is at 0 K, for perfectly ordered crystals, without zero-point energy, spin–orbit coupling or a Hubbard U. VASP gives the energies, forces and stresses, and our own optimiser moves the atoms and the cell, with the stress corrected for the finite cutoff."}, "structure": {"cell": {"a": 7.336, "b": 16.672, "c": 7.594, "beta": 92.48}, "sites": [["Sr", "4e", 0.2322, 0.0469, 0.3653], ["H", "4e", 0.0712, 0.6311, 0.831], ["I", "4e", 0.1508, 0.2304, 0.028], ["I", "4e", 0.2709, 0.5247, 0.3664], ["I", "4e", 0.3865, 0.6861, 0.8838], ["O", "4e", 0.1196, 0.5134, 0.1699], ["O", "4e", 0.1284, 0.1839, 0.2456], ["O", "4e", 0.1477, 0.1657, 0.6054], ["O", "4e", 0.1826, 0.0511, 0.0125], ["O", "4e", 0.1901, 0.6111, 0.7923], ["O", "4e", 0.2306, 0.7473, 0.489], ["O", "4e", 0.4011, 0.2198, 0.0079], ["O", "4e", 0.4595, 0.6189, 0.0604], ["O", "4e", 0.4771, 0.0239, 0.7923]], "relaxed_in": "BEEF-vdW", "starting_structure": "a calculated one from the Open Quantum Materials Database", "before_relaxation": {"space_group": "P2_1/c", "cell": {"a": 6.987, "b": 15.782, "c": 7.273, "beta": 93.35}, "sites": [["Sr", "4e", 0.2431, 0.0421, 0.3818], ["H", "4e", 0.044, 0.6308, 0.8079], ["I", "4e", 0.1469, 0.2299, 0.0326], ["I", "4e", 0.2676, 0.5269, 0.3857], ["I", "4e", 0.3812, 0.6879, 0.8569], ["O", "4e", 0.1152, 0.5178, 0.1747], ["O", "4e", 0.1366, 0.1853, 0.27], ["O", "4e", 0.1562, 0.1611, 0.6247], ["O", "4e", 0.1704, 0.0576, 0.0233], ["O", "4e", 0.1725, 0.6124, 0.7589], ["O", "4e", 0.215, 0.7399, 0.4627], ["O", "4e", 0.4126, 0.218, 0.0163], ["O", "4e", 0.4408, 0.6156, 0.046], ["O", "4e", 0.4823, 0.0265, 0.8063]]}}, "values": {"volume_Å3_per_atom": 16.57, "density_g_per_cm3": 4.39, "formation_energy_eV_per_atom": -0.864, "band_gap_eV": 3.36, "least_direct_gap_eV": 3.36, "magnetic_order": "none"}, "notes_on_the_results": {"notes": ["Relaxed SrHI₃O₉: space group P2_1/c, 56 atoms in the primitive cell, 16.57 Å³ per atom, 4.39 g/cm³", "Neighbours: Sr has 8 O at 2.56 to 2.78 Å. H has 1 O at 0.99 Å, and faces 1 O at 1.79 Å (O–H···O 178°). I1 and I2 have 3 O at 1.82 to 1.86 Å [IO₃ trigonal pyramid]. I3 has 4 O (2 at 1.81, 1 at 2.01 and 1 at 2.34 Å). O1 has 1 I at 1.83 Å and 2 Sr at 2.64 and 2.68 Å. O2, O4, O8 and O9 have 1 I at 1.81 to 1.84 Å and 1 Sr at 2.56 to 2.76 Å. O3 has 1 H at 1.79 Å on another atom, 1 I at 1.83 Å and 1 Sr at 2.78 Å. O5 has 1 H at 0.99 Å, 1 I at 2.01 Å and 1 Sr at 2.71 Å. O6 has 1 I at 1.81 Å. O7 has 2 I at 1.86 and 2.34 Å (124° apart).", "Formation energy: −0.864 eV per atom, from fcc Sr (space group Fm-3m), H₂ molecules, solid I₂ (space group Cmce) and O₂ molecules.", "Magnetism: no moments survive from a start with parallel spins.", "Band gap (BEEF-vdW): 3.36 eV, direct, at the zone-boundary point k = (0.5, 0, 0). Here k is in the reciprocal axes of the conventional cell."]}, "run_times": {"this_calculation": ["The learned potential PET-MAD, first guess at the structure, which DFT may not use (56 atoms): 27 s on 4 vCPUs (AMD EPYC).", "VASP, BEEF-vdW single point, 2 runs (56 atoms): 12 min (8 k-points, spin-polarised, light settings) and 16 min (24 k-points) on 32 vCPUs (AMD EPYC).", "The learned potential PET-OMat, finite-difference Hessian to precondition DFT's relaxation (56 atoms): 21 s on 4 vCPUs (Intel Xeon).", "VASP, BEEF-vdW relaxation (56 atoms, 8 k-points, 8 steps): 51 min on 32 vCPUs (AMD EPYC).", "VASP, BEEF-vdW single point with band energies (56 atoms, 12 k-points, bands at 136 k-points): 65 min on 32 vCPUs (AMD EPYC).", "Together these used 77 vCPU-hours."]}}